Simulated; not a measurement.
{"formula": "Mg2CrPd9", "space_group": "P4/mmm", "property": "magnetic moments under pressure", "method": {"name": "r²SCAN, from cells of slightly less and more volume with the shape and atoms relaxed, at 0 K", "program": "dft", "known_error": "In our tests of r²SCAN on three strongly magnetic metals, the net moment's fall with pressure was within 12% of the measured one in two of them, but three times too small in YFe₂, and in 29 crystals whose d ln m/d ln V was 1 or more, another meta-GGA found no magnetic order in half, and typically differed by a factor of two in the rest."}, "notes": ["The remaining notes are on the crystal's structure and ground state.", "r²SCAN puts the magnetic metals Cr, Fe and Co too low in energy beside many of their compounds, so one that has been made can seem unstable, most of all where that element is among its competing phases.", "r²SCAN can give a metal moments that are too large, or that the real one lacks, and can choose the wrong order."], "structure": {"cell": {"a": 3.913, "c": 11.782}, "sites": [["Mg", "2g", 0, 0, 0.3336], ["Cr", "1a", 0, 0, 0], ["Pd", "1c", 0.5, 0.5, 0], ["Pd", "2e", 0, 0.5, 0.5], ["Pd", "2h", 0.5, 0.5, 0.3316], ["Pd", "4i", 0, 0.5, 0.1637]], "relaxed_in": "r²SCAN", "starting_structure": "a calculated one from the Alexandria database"}, "values": {"log_moment_slope_with_log_volume": 0.53, "hydrostatic_bulk_modulus_GPa": 151}, "ground_state": {"method": "r²SCAN", "program": "dft", "energy_above_hull_meV_per_atom": 3, "magnetic_order": "antiferromagnetic"}, "notes_on_the_results": {"notes": ["With 2% less and more volume (steps of 0.02 in ln V), and the shape and atoms relaxed, in the same magnetic order, the pressure changes by +3.17 and −2.86 GPa, which is a bulk modulus of 151 GPa. Each 1% of volume changes a by 0.33% and c by 0.35%.", "The integral of the spin density's size, which is 0.34 μB per atom, changes by −1.07% when squeezed and by +1.03% when stretched, so d ln m/d ln V is 0.53."]}, "run_times": {"this_property": ["r²SCAN relaxation in a fixed cell, 7 runs (24 atoms, 243 k-points, spin-polarised): from 28 s (3 steps) to 78 s (1 step) on 16 vCPUs, summing to 6.5 min."]}}